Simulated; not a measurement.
{"series": "Ir(CH2CHCHCH2)(Cp)* + O* → Ir(CH2CHCHCH2)* + cyclo[CH(O)CHCHCHCH]* (Cp is cyclopentadienyl, C5H5), on the clean faces of conductors", "what_changes": "the face", "about": "These values are gathered from the members' own records, and the series may have further members that aren't given here. A pair of members is compared in the methods that have both. The methods disagree on it if two put it in opposite orders, each by more than any stated margin, and it's otherwise too close to tell if one is within that margin. Signs are counted likewise. A percentage is null where the mean size is within the margin. Agreement between methods doesn't show that they're right.", "quantities": [{"quantity": "the reaction's energy, in eV", "methods_and_checks": ["Plane-wave PAW DFT. rev-vdW-DF2 made the structures and vibrations, from starts that learned potentials proposed, and r²SCAN+rVV10, optB88-vdW and RPBE are single points on those structures. optB88-vdW is close kin to rev-vdW-DF2, so their agreement shows little, and RPBE has no dispersion, so it binds large fragments too weakly. A star marks what is adsorbed. Each fragment is alone in its cell on a clean face, where a film that grows is crowded and rough. Energies are electronic, with no zero-point energy unless they say so. Against 9 binding energies of H, O and small molecules on Ru, Rh and Ir, derived from measurements, the mean absolute error was 0.33 eV (29% of the mean size) in rev-vdW-DF2, 0.49 (43%) in r²SCAN+rVV10, 0.33 (29%) in optB88-vdW and 0.29 (25%) in RPBE. In rev-vdW-DF2, all of them were too strong. RPBE's error is mostly that of NH₃ and two alkanes, which it binds too weakly or not at all. In rev-vdW-DF2, 7 differences between them of over 0.2 eV (0.61 on average) were 25% off, and 100% had the right sign. So rev-vdW-DF2 missed our pass mark (0.2 eV and 25%, with differences under 50% off and 85% right in sign). Trends between faces are barely tested. No measured case had a halogen, a precursor or a large ligand, or was on Mo or a compound. In all 26 whole reactions that were checked against tabulated enthalpies (of metal halides, carbonyls and RuO₄), all four methods put the way from the gaseous precursor to the film too far uphill, by a mean 1.6 to 1.9 eV a molecule (47% to 57% of the mean size). Their spread doesn't show this error, and how it's shared among the steps is unknown."], "members": [{"member": "Ir(100)", "note": "Ir(CH2CHCHCH2)(Cp)* is taken as it lands from the gas, with no full bond from its Ir to the slab. A form with one may be much lower, and may be the one in which it lands on another face.", "rev-vdW-DF2": -3.67, "r²SCAN+rVV10": -3.96, "optB88-vdW": -3.62, "RPBE": -2.83}, {"member": "Ir(111)", "note": "Ir(CH2CHCHCH2)(Cp)* is taken as it lands from the gas, with no full bond from its Ir to the slab. A form with one may be much lower, and may be the one in which it lands on another face.", "rev-vdW-DF2": -2.54, "r²SCAN+rVV10": -2.72, "optB88-vdW": -2.45, "RPBE": -1.81}, {"member": "Ir(211)", "rev-vdW-DF2": -0.95, "r²SCAN+rVV10": -0.99, "optB88-vdW": -0.97, "RPBE": -1.24}], "agreement": {"margin": 0.05, "all methods but RPBE": {"on_each_member's_sign": {"agree": 3, "disagree": 0}, "on_each_pair's_order": {"agree": 3, "disagree": 0}}, "all methods": {"on_each_member's_sign": {"agree": 3, "disagree": 0}, "on_each_pair's_order": {"agree": 3, "disagree": 0}}, "r²SCAN+rVV10 against rev-vdW-DF2": {"on_each_member's_sign": {"agree": 3, "disagree": 0}, "on_each_pair's_order": {"agree": 3, "disagree": 0}, "mean_difference": -0.17, "mean_absolute_difference_as_percent_of_the_mean_size": 7.1, "mean_absolute_difference_in_changes_between_members_as_percent_of_their_mean_size": 9.2}, "optB88-vdW against rev-vdW-DF2": {"on_each_member's_sign": {"agree": 3, "disagree": 0}, "on_each_pair's_order": {"agree": 3, "disagree": 0}, "mean_difference": 0.04, "mean_absolute_difference_as_percent_of_the_mean_size": 2.2, "mean_absolute_difference_in_changes_between_members_as_percent_of_their_mean_size": 4.0}, "RPBE against rev-vdW-DF2": {"on_each_member's_sign": {"agree": 3, "disagree": 0}, "on_each_pair's_order": {"agree": 3, "disagree": 0}, "mean_difference": 0.427, "mean_absolute_difference_as_percent_of_the_mean_size": 26.0, "mean_absolute_difference_in_changes_between_members_as_percent_of_their_mean_size": 41.5}}}, {"quantity": "the barrier, as the rise from the reactants to the highest of them, the top and the products, in eV", "methods_and_checks": ["Plane-wave PAW DFT. rev-vdW-DF2 made the structures and vibrations, from starts that learned potentials proposed, and r²SCAN+rVV10, optB88-vdW and RPBE are single points on those structures. optB88-vdW is close kin to rev-vdW-DF2, so their agreement shows little, and RPBE has no dispersion, so it binds large fragments too weakly. A star marks what is adsorbed. Each fragment is alone in its cell on a clean face, where a film that grows is crowded and rough. Energies are electronic, with no zero-point energy unless they say so. Against 15 barriers of small molecules on Ru, Rh, Ir and NiAl, derived from measurements (three are those of functionals that match molecular beams, one of them RPBE), the mean absolute error was 0.41 eV (46% of the mean size) in rev-vdW-DF2, 0.50 (55%) in r²SCAN+rVV10, 0.35 (39%) in optB88-vdW and 0.16 (18%) in RPBE. On average rev-vdW-DF2 put the 7 from the gas 0.56 eV (77%) too low, the 5 splittings on the surface 0.29 eV (31%) too low and the 3 recombinations 0.28 eV (22%) too high. In rev-vdW-DF2, 29 differences between them of over 0.2 eV (0.87 on average) were 58% off, and 86% had the right sign. So rev-vdW-DF2 missed our pass mark (0.2 eV and 25%, with differences under 50% off and 85% right in sign). RPBE met it. Trends between faces are barely tested. No measured case had a halogen, a precursor or a large ligand, or was on Mo or a silicide. In all 26 whole reactions that were checked against tabulated enthalpies (of metal halides, carbonyls and RuO₄), all four methods put the way from the gaseous precursor to the film too far uphill, by a mean 1.6 to 1.9 eV a molecule (47% to 57% of the mean size). Their spread doesn't show this error, and how it's shared among the steps is unknown."], "members": [{"member": "Ir(100)", "note": "On the lowest proposed path DFT couldn't converge this step's saddle, so the barrier is only an estimate, which may be too high or too low. Ir(CH2CHCHCH2)(Cp)* is taken as it lands from the gas, with no full bond from its Ir to the slab. A form with one may be much lower, and may be the one in which it lands on another face. ", "r²SCAN+rVV10": 0.32, "RPBE": 0.36}, {"member": "Ir(111)", "note": "On the lowest proposed path DFT couldn't converge this step's saddle, so the barrier is only an estimate, which may be too high or too low. Ir(CH2CHCHCH2)(Cp)* is taken as it lands from the gas, with no full bond from its Ir to the slab. A form with one may be much lower, and may be the one in which it lands on another face. ", "rev-vdW-DF2": 0.96, "r²SCAN+rVV10": 0.99, "optB88-vdW": 1.01, "RPBE": 1.41}, {"member": "Ir(211)", "note": "On the lowest proposed path DFT couldn't converge this step's saddle, so the barrier is only an estimate, which may be too high or too low. The minimum just before the top, with the reactants side by side, lies 0.11 eV below them apart, so the barrier from there is that much higher.", "r²SCAN+rVV10": 2.4, "optB88-vdW": 2.26, "RPBE": 2.29}]}]}